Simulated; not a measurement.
{"formula": "Ti9Cr4Ni", "space_group": "P6_3/mmc", "property": "magnetic ground state among collinear orders", "method": {"name": "r²SCAN", "program": "dft", "known_error": "On metals of V to Ni other than oxides and halides in our tests, it told rightly whether a magnet has a net moment or is an antiferromagnet in 82 of 96, made strong magnets' net moments 14% too large on average, and gave moments to 13 of 22 that have no magnetic order. Its competing phases and elements may have used any of our builds. Put on one zero, their energies agreed within 0.13 meV per atom in nine of ten, but about one magnetic run in fifty ended in another state."}, "notes": ["The moments are spins alone, and a site's is that within a sphere whose radius is about 0.4 of its atom's shortest bond.", "A label such as Ti1 counts that element's sites, in the structure's order.", "Moments that are too large can reverse the polarisation's sign, as they do in iron.", "r²SCAN puts the magnetic metals Cr, Fe and Co too low in energy beside many of their compounds, so one that has been made can seem unstable, most of all where that element is among its competing phases.", "In our tests r²SCAN made most magnetic metals' net moments too large, a few by over half. A weak moment can be several times too large, and even a large one may not be real."], "caution": "Some of these results are doubtful; see the notes after them.", "values": {"magnetic_order": "ferrimagnetic", "kind_of_order_is_decided_in_this_method": true, "net_moment_μB_per_formula_unit": 1.52, "magnetisation_T": 0.081, "site_moments_μB": {"Ti1": -0.31, "Ti2": -0.22, "Cr1": -1.93, "Cr2": 1.99, "Ni": 0.09}, "spin_polarisation_at_fermi_level_percent": -58, "list_of_orders": [{"order": "the ground state's order (spins opposed in all of the Cr1–Cr2 pairs at 2.49 Å, none of the Cr2–Cr2 pairs at 2.75 Å, none at 4.16 Å and none at 5.35 Å)", "energy_meV_per_magnetic_atom": 0}, {"order": "spins opposed in all of the Cr1–Cr2 pairs at 2.49 Å, none of the Cr2–Cr2 pairs at 2.75 Å, none at 4.16 Å and 2/3 at 5.35 Å", "energy_meV_per_magnetic_atom": 7.1}, {"order": "spins opposed in 2/3 of the Cr1–Cr2 pairs at 2.49 Å, 2/3 of the Cr2–Cr2 pairs at 2.75 Å, 1/3 at 4.16 Å and 2/3 at 5.35 Å", "energy_meV_per_magnetic_atom": 42}]}, "structure": {"cell": {"a": 8.097, "c": 7.702}, "sites": [["Ti", "6h", 0.5409, 0.0818, 0.25], ["Ti", "12k", 0.1995, 0.399, 0.0549], ["Cr", "2a", 0, 0, 0], ["Cr", "6h", 0.8869, 0.7738, 0.25], ["Ni", "2c", "1/3", "2/3", 0.25]], "relaxed_in": "r²SCAN", "starting_structure": "a guess, made by putting other elements into a known structure and scaling its cell"}, "ground_state": {"method": "r²SCAN", "program": "dft", "energy_above_hull_meV_per_atom": 57}, "notes_on_the_results": {"notes": ["By their coarse meshes of k-points, the list's energies can be several meV off.", "The polarisation is averaged over about 0.1 eV, and is negative since it favours the minority spin.", "Spins are opposed in all of the Cr1–Cr2 pairs at 2.49 Å and in none of the Cr2–Cr2 pairs at 2.75 Å.", "This is the lowest state found from 30 collinear starts. The list's distances and energies, per Cr, are from rougher runs with fewer k-points, on the structure relaxed from parallel spins. Some spins of a parallel start turned over by themselves, so there is no relaxed parallel state to compare with. The list leaves out further states, from +69 up."]}}